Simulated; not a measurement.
{"formula": "PuBr3Cl", "space_group": "Imma", "property": "effective masses", "method": {"name": "r²SCAN+rVV10 without spin–orbit coupling or phonons, as the bare bands' conductivity masses, averaged over each edge's carriers at 300 K", "program": "The DFT code and BoltzTraP2 26.3.1"}, "notes": ["A carrier's mass is the harmonic mean over directions.", "The distance to the next band is the least at one k-point, among the states within 0.1 eV of the edge.", "The masses are averaged over magnetic domains.", "The moments are held in their order, which a real crystal may have lost at 300 K. Another order, even of nearly the same energy, can halve or double a heavy mass.", "In reality an actinide's 5f bands are much changed by spin–orbit coupling and by correlation, which are left out, so the figures for any edge that is made of them are only a rough guide.", "The remaining notes are on the crystal's structure and ground state.", "A partly filled 5f shell has several states in r²SCAN, and a calculation can end in one that is up to 0.1 eV per atom above the lowest, with another gap and another ranking of the magnetic orders.", "r²SCAN puts the filled 5f levels of plutonium too high and the empty ones too low, so the real gap may be much wider than r²SCAN's, as it was by 1.5 to 2 eV in our tests of three dioxides.", "With spin–orbit coupling a gap in r²SCAN+rVV10 is usually too narrow, so it needn't be nearer the real one than the gap without.", "r²SCAN+rVV10 can choose the wrong magnetic order, or give one to a crystal that really has none."], "caution": "Some of these results are doubtful; see the notes after them.", "values": {"electron_mass_mₑ": 6.9, "electron_masses_by_direction_mₑ": {"along a": 4.0, "along b": 9.7, "along c": 12}, "electron_density_of_states_mass_mₑ": 5.1, "effective_density_of_conduction_states_at_300_K_per_cm3": 2.9e+20, "distance_to_the_next_conduction_band_of_its_spin_eV": 0.03, "hole_mass_mₑ": 5.7, "hole_masses_by_direction_mₑ": {"along b": 3.5, "along c": 7.0, "along a": 11}, "hole_density_of_states_mass_mₑ": 5.3, "effective_density_of_valence_states_at_300_K_per_cm3": 3e+20, "distance_to_the_next_valence_band_of_its_spin_eV": 0.01}, "structure": {"cell": {"a": 8.44, "b": 9.073, "c": 8.646}, "sites": [["Pu", "4c", 0.25, 0.25, 0.25], ["Br", "4e", 0, 0.25, 0.0324], ["Br", "8g", 0.25, 0.5427, 0.25], ["Cl", "4e", 0, 0.25, 0.4431]], "relaxed_in": "r²SCAN+rVV10", "starting_structure": "a calculated one from the Alexandria database"}, "ground_state": {"method": "r²SCAN+rVV10", "program": "dft", "energy_above_hull_meV_per_atom": 46, "magnetic_order": "antiferromagnetic", "kind_of_order_is_decided_in_this_method": false}, "notes_on_the_results": {"notes": ["The gap of these bands, 0.94 eV, is well under HSE06's, 1.73, so their edges may be other states than the real ones, or have other shapes.", "The magnetic cell is twice as large as the crystal's primitive cell. That folds the bands, so the next band can be the same one, brought from another wavevector.", "The remaining notes are on the crystal's structure and ground state.", "The ground state's moments on plutonium are the spins alone, without the orbital moments that spin–orbit coupling brings. The real moments on plutonium, and their order, may be quite different, or they may vanish.", "The magnetic order is undecided, since the lowest states are too close to rank with confidence.", "The gap depends on the order: in r²SCAN+rVV10 and on the same k-points, another state, with a net moment of 4.0 μB per formula unit, has a gap that is 0.13 eV narrower."], "on_the_method": {"known_error": "We have no test on magnets or on bands as narrow as its electrons' and holes', whose masses depend strongly on the functional, and whose real carriers often hop as small polarons."}}, "run_times": {"this_property": ["r²SCAN+rVV10 single point with band energies, 5 runs (20 atoms, 64 k-points, spin-polarised): from 1.7 min (bands at 30 k-points) to 12 min (bands at 320 k-points) on 16 vCPUs, summing to 28 min.", "BoltzTraP2, band interpolation and Boltzmann transport (20 atoms, 28 bands, 248 irreducible k-points): 7 s on 4 vCPUs (AMD EPYC).", "Together these used 7.4 vCPU-hours."]}}